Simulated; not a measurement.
{"series": "XPS lines: F, at the dangling bond that H123 leaves in a stack of SiO₂ on Si(110), and in stacks of the same bonding, by the channel's share of Ge", "what_changes": "the channel's share of Ge. The atom with the hole differs too, as each member says", "about": "These values are gathered from the members' own records, and the series may have further members that aren't given here. A pair of members is compared in the methods that have both. The methods disagree on it if two put it in opposite orders, each by more than any stated margin, and it's otherwise too close to tell if one is within that margin. Signs are counted likewise. A percentage is null where the mean size is within the margin. Agreement between methods doesn't show that they're right.", "quantities": [{"quantity": "the added atom's F 1s binding energy from the valence edge of the first layer, in eV, with the defect in charge 0", "methods_and_checks": [{"for": ["0%: a dangling bond on Si, backed by two O and one Si, with F (built at H123), 1.7 Å into the amorphous SiO₂ from interface 1: F232, added, with bonds to one Si"], "about": "XPS binding energies by ΔSCF in VASP 6.6.1, with plane waves to 420 eV and PAW potentials, in the screened hybrid HSE06, the meta-GGA r²SCAN and the GGA PBEsol, each self-consistent. A binding energy is the total energy with one core electron taken from one atom, less the ground state's, with the atoms held. The valence electrons relax about the hole. The hole is spherical and has no spin, and the other core electrons are frozen, so there are no multiplets, spin–orbit splittings, satellites or widths. The structures were relaxed beforehand in our DFT code's HSE06. The runs have the one k-point (¼, ¼, ¼). The electron leaves the cell, and the hole's periodic images are removed by this study's own solution of Komsa and Pasquarello's model, with the layers' calculated optical permittivities. That leaves a lone hole at its nearest interface, with the thick layer on each side going on for ever, and with any layer of under 8.5 Å between them as it is. No layer has free carriers. The defect has the lowest form that a search found near its site, from starts that were built by rule or proposed by learned potentials. It's named as it was built, and its bonds show what it became. Only a few of the added and near atoms have a hole. Most near ones were picked for a bond to an added atom or for the largest change of their potential in our DFT code, so they aren't typical. Each charge has the spin that a search for lower electronic states found in our DFT code, and keeps it with the hole. Of the charges that stayed at the defect, those given are up to three that HSE06 has lowest as the Fermi level crosses the gap of Si, with the one at its top, and the neutral one of a bare O vacancy. None under −4 was tried, and those over +4 only for some impurities and added protons. The defect's own images are removed by that model too, with static permittivities, and its cell is lined up with the clean stack at the far atoms. Each binding energy is calculated as a difference from the same line in a gas, and put on an absolute scale by the measured F 1s at 694.23 eV in HF (as given in Huang, J. Chem. Theory Comput., 20, 7990, 2024). A shift uses no measured value. The valence edge of Si is its bulk's, at the layer's middle in the clean stack, in each functional's own bands, and a crystal's includes spin–orbit coupling. Its distance from this cell's last filled level is our DFT code's, with r²SCAN's for PBEsol. A measurement from the Fermi level is higher by that level's height over the edge. Against measurements, this study's HSE06 values (r²SCAN's at metals) were off on average by 0.32 eV (28.4%) in 55 shifts of atoms at interfaces or defects (with the right sign in 50 of the 51 of 0.3 eV or more), 0.33 eV (12.1%) in 16 shifts between layers (with the right sign in 16 of the 16 of 0.3 eV or more) and 0.42 eV (42% of a typical shift of 1 eV) in 38 lines counted from another element's or from a metal's Fermi level. Our marks are 25% with nine right signs in ten for each of the first two groups, and 0.5 eV for the third. By those, the first misses. Without GeO₂'s values, whose miss led us to change Ge's PAW file, the first group was 0.29 eV (26.6%) off, and the first misses. 49 more measured values have no calculated one. A measured peak's assignment to a bonding is itself often inferred, and some were measured on another shell, as Ga's and Ge's 3d. As a test of the frozen core, HSE06's shifts between gas molecules were set against all-electron ΔSCF in PySCF: F 1s was, on average over 9 shifts, 0.05 eV (3%) off, mostly too large. Each value is one atom's, in one small model, and atoms of one bonding differ by a few tenths of an eV in a glass. The core is frozen but for the hole."}, {"for": ["25%: a dangling bond on Si, backed by two O and one Si, with F (built at H123), 1.7 Å into the amorphous SiO₂ from interface 1: F232, added, with bonds to one Si"], "about": "XPS binding energies by ΔSCF in VASP 6.6.1, with plane waves to 420 eV and PAW potentials, in the screened hybrid HSE06, the meta-GGA r²SCAN and the GGA PBEsol, each self-consistent. A binding energy is the total energy with one core electron taken from one atom, less the ground state's, with the atoms held. The valence electrons relax about the hole. The hole is spherical and has no spin, and the other core electrons are frozen, so there are no multiplets, spin–orbit splittings, satellites or widths. The structures were relaxed beforehand in our DFT code's HSE06. The runs have the one k-point (¼, ¼, ¼). The electron leaves the cell, and the hole's periodic images are removed by this study's own solution of Komsa and Pasquarello's model, with the layers' calculated optical permittivities. That leaves a lone hole at its nearest interface, with the thick layer on each side going on for ever, and with any layer of under 8.5 Å between them as it is. No layer has free carriers. The defect has the lowest form that a search found near its site, from starts that were built by rule or proposed by learned potentials. It's named as it was built, and its bonds show what it became. Only a few of the added and near atoms have a hole. Most near ones were picked for a bond to an added atom or for the largest change of their potential in our DFT code, so they aren't typical. Each charge has the spin that a search for lower electronic states found in our DFT code, and keeps it with the hole. Of the charges that stayed at the defect, those given are up to three that HSE06 has lowest as the Fermi level crosses the gap of Si₀.₇₅Ge₀.₂₅, with the one at its top, and the neutral one of a bare O vacancy. None under −4 was tried, and those over +4 only for some impurities and added protons. The defect's own images are removed by that model too, with static permittivities, and its cell is lined up with the clean stack at the far atoms. Each binding energy is calculated as a difference from the same line in a gas, and put on an absolute scale by the measured F 1s at 694.23 eV in HF (as given in Huang, J. Chem. Theory Comput., 20, 7990, 2024). A shift uses no measured value. The valence edge of Si₀.₇₅Ge₀.₂₅ is its bulk's, at the layer's middle in the clean stack, in each functional's own bands, and a crystal's includes spin–orbit coupling. Its distance from this cell's last filled level is our DFT code's, with r²SCAN's for PBEsol. A measurement from the Fermi level is higher by that level's height over the edge. Against measurements, this study's HSE06 values (r²SCAN's at metals) were off on average by 0.32 eV (28.4%) in 55 shifts of atoms at interfaces or defects (with the right sign in 50 of the 51 of 0.3 eV or more), 0.33 eV (12.1%) in 16 shifts between layers (with the right sign in 16 of the 16 of 0.3 eV or more) and 0.42 eV (42% of a typical shift of 1 eV) in 38 lines counted from another element's or from a metal's Fermi level. Our marks are 25% with nine right signs in ten for each of the first two groups, and 0.5 eV for the third. By those, the first misses. Without GeO₂'s values, whose miss led us to change Ge's PAW file, the first group was 0.29 eV (26.6%) off, and the first misses. 49 more measured values have no calculated one. A measured peak's assignment to a bonding is itself often inferred, and some were measured on another shell, as Ga's and Ge's 3d. As a test of the frozen core, HSE06's shifts between gas molecules were set against all-electron ΔSCF in PySCF: F 1s was, on average over 9 shifts, 0.05 eV (3%) off, mostly too large. Each value is one atom's, in one small model, and atoms of one bonding differ by a few tenths of an eV in a glass. The core is frozen but for the hole."}], "members": [{"member": "0%: a dangling bond on Si, backed by two O and one Si, with F (built at H123), 1.7 Å into the amorphous SiO₂ from interface 1: F232, added, with bonds to one Si", "HSE06": 685.45, "r²SCAN": 685.82, "PBEsol": 685.9}, {"member": "25%: a dangling bond on Si, backed by two O and one Si, with F (built at H123), 1.7 Å into the amorphous SiO₂ from interface 1: F232, added, with bonds to one Si", "HSE06": 685.72, "r²SCAN": 686.07, "PBEsol": 686.13}], "agreement": {"margin": 0.1, "all methods": {"on_each_member's_sign": {"agree": 2, "disagree": 0}, "on_each_pair's_order": {"agree": 1, "disagree": 0}}, "r²SCAN against HSE06": {"on_each_member's_sign": {"agree": 2, "disagree": 0}, "on_each_pair's_order": {"agree": 1, "disagree": 0}, "mean_difference": 0.36, "mean_absolute_difference_as_percent_of_the_mean_size": 0.1, "mean_absolute_difference_in_changes_between_members_as_percent_of_their_mean_size": 7.4}, "PBEsol against HSE06": {"on_each_member's_sign": {"agree": 2, "disagree": 0}, "on_each_pair's_order": {"agree": 1, "disagree": 0}, "mean_difference": 0.43, "mean_absolute_difference_as_percent_of_the_mean_size": 0.1, "mean_absolute_difference_in_changes_between_members_as_percent_of_their_mean_size": 14.8}}}, {"quantity": "the change that the defect makes in an atom's O 1s binding energy, in eV, with the defect in charge 0", "methods_and_checks": [{"for": ["0%: a dangling bond on Si, backed by two O and one Si, with F (built at H123), 1.7 Å into the amorphous SiO₂ from interface 1: O189, 2.0 Å from the defect's centre, with bonds to two Si"], "about": "XPS binding energies by ΔSCF in VASP 6.6.1, with plane waves to 420 eV and PAW potentials, in the screened hybrid HSE06, the meta-GGA r²SCAN and the GGA PBEsol, each self-consistent. A binding energy is the total energy with one core electron taken from one atom, less the ground state's, with the atoms held. The valence electrons relax about the hole. The hole is spherical and has no spin, and the other core electrons are frozen, so there are no multiplets, spin–orbit splittings, satellites or widths. The structures were relaxed beforehand in our DFT code's HSE06. The runs have the one k-point (¼, ¼, ¼). The electron leaves the cell, and the hole's periodic images are removed by this study's own solution of Komsa and Pasquarello's model, with the layers' calculated optical permittivities. That leaves a lone hole at its nearest interface, with the thick layer on each side going on for ever, and with any layer of under 8.5 Å between them as it is. No layer has free carriers. The defect has the lowest form that a search found near its site, from starts that were built by rule or proposed by learned potentials. It's named as it was built, and its bonds show what it became. Only a few of the added and near atoms have a hole. Most near ones were picked for a bond to an added atom or for the largest change of their potential in our DFT code, so they aren't typical. Each charge has the spin that a search for lower electronic states found in our DFT code, and keeps it with the hole. Of the charges that stayed at the defect, those given are up to three that HSE06 has lowest as the Fermi level crosses the gap of Si, with the one at its top, and the neutral one of a bare O vacancy. None under −4 was tried, and those over +4 only for some impurities and added protons. The defect's own images are removed by that model too, with static permittivities, and its cell is lined up with the clean stack at the far atoms. Each binding energy is calculated as a difference from the same line in a gas, and put on an absolute scale by the measured O 1s at 539.9 eV in H₂O (as given in Huang, J. Chem. Theory Comput., 20, 7990, 2024). A shift uses no measured value. The valence edge of Si is its bulk's, at the layer's middle in the clean stack, in each functional's own bands, and a crystal's includes spin–orbit coupling. Its distance from this cell's last filled level is our DFT code's, with r²SCAN's for PBEsol. A measurement from the Fermi level is higher by that level's height over the edge. Against measurements, this study's HSE06 values (r²SCAN's at metals) were off on average by 0.32 eV (28.4%) in 55 shifts of atoms at interfaces or defects (with the right sign in 50 of the 51 of 0.3 eV or more), 0.33 eV (12.1%) in 16 shifts between layers (with the right sign in 16 of the 16 of 0.3 eV or more) and 0.42 eV (42% of a typical shift of 1 eV) in 38 lines counted from another element's or from a metal's Fermi level. Our marks are 25% with nine right signs in ten for each of the first two groups, and 0.5 eV for the third. By those, the first misses. Without GeO₂'s values, whose miss led us to change Ge's PAW file, the first group was 0.29 eV (26.6%) off, and the first misses. 49 more measured values have no calculated one. A measured peak's assignment to a bonding is itself often inferred, and some were measured on another shell, as Ga's and Ge's 3d. Of the shifts in the first two groups, O's 12 were 0.50 eV (32.1%) off. As a test of the frozen core, HSE06's shifts between gas molecules were set against all-electron ΔSCF in PySCF: O 1s was, on average over 15 shifts, 0.02 eV (1%) off. Each value is one atom's, in one small model, and atoms of one bonding differ by a few tenths of an eV in a glass. The core is frozen but for the hole."}, {"for": ["25%: a dangling bond on Si, backed by two O and one Si, with F (built at H123), 1.7 Å into the amorphous SiO₂ from interface 1: O189, 2.0 Å from the defect's centre, with bonds to two Si"], "about": "XPS binding energies by ΔSCF in VASP 6.6.1, with plane waves to 420 eV and PAW potentials, in the screened hybrid HSE06, the meta-GGA r²SCAN and the GGA PBEsol, each self-consistent. A binding energy is the total energy with one core electron taken from one atom, less the ground state's, with the atoms held. The valence electrons relax about the hole. The hole is spherical and has no spin, and the other core electrons are frozen, so there are no multiplets, spin–orbit splittings, satellites or widths. The structures were relaxed beforehand in our DFT code's HSE06. The runs have the one k-point (¼, ¼, ¼). The electron leaves the cell, and the hole's periodic images are removed by this study's own solution of Komsa and Pasquarello's model, with the layers' calculated optical permittivities. That leaves a lone hole at its nearest interface, with the thick layer on each side going on for ever, and with any layer of under 8.5 Å between them as it is. No layer has free carriers. The defect has the lowest form that a search found near its site, from starts that were built by rule or proposed by learned potentials. It's named as it was built, and its bonds show what it became. Only a few of the added and near atoms have a hole. Most near ones were picked for a bond to an added atom or for the largest change of their potential in our DFT code, so they aren't typical. Each charge has the spin that a search for lower electronic states found in our DFT code, and keeps it with the hole. Of the charges that stayed at the defect, those given are up to three that HSE06 has lowest as the Fermi level crosses the gap of Si₀.₇₅Ge₀.₂₅, with the one at its top, and the neutral one of a bare O vacancy. None under −4 was tried, and those over +4 only for some impurities and added protons. The defect's own images are removed by that model too, with static permittivities, and its cell is lined up with the clean stack at the far atoms. Each binding energy is calculated as a difference from the same line in a gas, and put on an absolute scale by the measured O 1s at 539.9 eV in H₂O (as given in Huang, J. Chem. Theory Comput., 20, 7990, 2024). A shift uses no measured value. The valence edge of Si₀.₇₅Ge₀.₂₅ is its bulk's, at the layer's middle in the clean stack, in each functional's own bands, and a crystal's includes spin–orbit coupling. Its distance from this cell's last filled level is our DFT code's, with r²SCAN's for PBEsol. A measurement from the Fermi level is higher by that level's height over the edge. Against measurements, this study's HSE06 values (r²SCAN's at metals) were off on average by 0.32 eV (28.4%) in 55 shifts of atoms at interfaces or defects (with the right sign in 50 of the 51 of 0.3 eV or more), 0.33 eV (12.1%) in 16 shifts between layers (with the right sign in 16 of the 16 of 0.3 eV or more) and 0.42 eV (42% of a typical shift of 1 eV) in 38 lines counted from another element's or from a metal's Fermi level. Our marks are 25% with nine right signs in ten for each of the first two groups, and 0.5 eV for the third. By those, the first misses. Without GeO₂'s values, whose miss led us to change Ge's PAW file, the first group was 0.29 eV (26.6%) off, and the first misses. 49 more measured values have no calculated one. A measured peak's assignment to a bonding is itself often inferred, and some were measured on another shell, as Ga's and Ge's 3d. Of the shifts in the first two groups, O's 12 were 0.50 eV (32.1%) off. As a test of the frozen core, HSE06's shifts between gas molecules were set against all-electron ΔSCF in PySCF: O 1s was, on average over 15 shifts, 0.02 eV (1%) off. Each value is one atom's, in one small model, and atoms of one bonding differ by a few tenths of an eV in a glass. The core is frozen but for the hole."}], "members": [{"member": "0%: a dangling bond on Si, backed by two O and one Si, with F (built at H123), 1.7 Å into the amorphous SiO₂ from interface 1: O189, 2.0 Å from the defect's centre, with bonds to two Si", "HSE06": 0.21, "r²SCAN": 0.2, "PBEsol": 0.18}, {"member": "25%: a dangling bond on Si, backed by two O and one Si, with F (built at H123), 1.7 Å into the amorphous SiO₂ from interface 1: O189, 2.0 Å from the defect's centre, with bonds to two Si", "HSE06": 0.21, "r²SCAN": 0.2, "PBEsol": 0.18}], "agreement": {"margin": 0.1, "all methods": {"on_each_member's_sign": {"agree": 2, "disagree": 0}, "on_each_pair's_order": {"agree": 0, "disagree": 0, "too_close_to_tell": 1}}, "r²SCAN against HSE06": {"on_each_member's_sign": {"agree": 2, "disagree": 0}, "on_each_pair's_order": {"agree": 0, "disagree": 0, "too_close_to_tell": 1}, "mean_difference": -0.01, "mean_absolute_difference_as_percent_of_the_mean_size": 4.8, "mean_absolute_difference_in_changes_between_members_as_percent_of_their_mean_size": null}, "PBEsol against HSE06": {"on_each_member's_sign": {"agree": 2, "disagree": 0}, "on_each_pair's_order": {"agree": 0, "disagree": 0, "too_close_to_tell": 1}, "mean_difference": -0.03, "mean_absolute_difference_as_percent_of_the_mean_size": 14.3, "mean_absolute_difference_in_changes_between_members_as_percent_of_their_mean_size": null}}}, {"quantity": "the change that the defect makes in an atom's Si 2p binding energy, in eV, with the defect in charge 0", "methods_and_checks": [{"for": ["0%: a dangling bond on Si, backed by two O and one Si, with F (built at H123), 1.7 Å into the amorphous SiO₂ from interface 1: Si122, bonded to the added F, with bonds to two O, one F and one Si"], "about": "XPS binding energies by ΔSCF in VASP 6.6.1, with plane waves to 420 eV and PAW potentials, in the screened hybrid HSE06, the meta-GGA r²SCAN and the GGA PBEsol, each self-consistent. A binding energy is the total energy with one core electron taken from one atom, less the ground state's, with the atoms held. The valence electrons relax about the hole. The hole is spherical and has no spin, and the other core electrons are frozen, so there are no multiplets, spin–orbit splittings, satellites or widths. The structures were relaxed beforehand in our DFT code's HSE06. The runs have the one k-point (¼, ¼, ¼). The electron leaves the cell, and the hole's periodic images are removed by this study's own solution of Komsa and Pasquarello's model, with the layers' calculated optical permittivities. That leaves a lone hole at its nearest interface, with the thick layer on each side going on for ever, and with any layer of under 8.5 Å between them as it is. No layer has free carriers. The defect has the lowest form that a search found near its site, from starts that were built by rule or proposed by learned potentials. It's named as it was built, and its bonds show what it became. Only a few of the added and near atoms have a hole. Most near ones were picked for a bond to an added atom or for the largest change of their potential in our DFT code, so they aren't typical. Each charge has the spin that a search for lower electronic states found in our DFT code, and keeps it with the hole. Of the charges that stayed at the defect, those given are up to three that HSE06 has lowest as the Fermi level crosses the gap of Si, with the one at its top, and the neutral one of a bare O vacancy. None under −4 was tried, and those over +4 only for some impurities and added protons. The defect's own images are removed by that model too, with static permittivities, and its cell is lined up with the clean stack at the far atoms. Each binding energy is calculated as a difference from the same line in a gas, and put on an absolute scale by the measured Si 2p at 107.3 eV in SiH₄ (as given in Ozaki, arXiv:1607.05544, 2016). A shift uses no measured value. The valence edge of Si is its bulk's, at the layer's middle in the clean stack, in each functional's own bands, and a crystal's includes spin–orbit coupling. Its distance from this cell's last filled level is our DFT code's, with r²SCAN's for PBEsol. A measurement from the Fermi level is higher by that level's height over the edge. Against measurements, this study's HSE06 values (r²SCAN's at metals) were off on average by 0.32 eV (28.4%) in 55 shifts of atoms at interfaces or defects (with the right sign in 50 of the 51 of 0.3 eV or more), 0.33 eV (12.1%) in 16 shifts between layers (with the right sign in 16 of the 16 of 0.3 eV or more) and 0.42 eV (42% of a typical shift of 1 eV) in 38 lines counted from another element's or from a metal's Fermi level. Our marks are 25% with nine right signs in ten for each of the first two groups, and 0.5 eV for the third. By those, the first misses. Without GeO₂'s values, whose miss led us to change Ge's PAW file, the first group was 0.29 eV (26.6%) off, and the first misses. 49 more measured values have no calculated one. A measured peak's assignment to a bonding is itself often inferred, and some were measured on another shell, as Ga's and Ge's 3d. Of the shifts in the first two groups, Si's 36 were 0.20 eV (10.8%) off. As a test of the frozen core, HSE06's shifts between gas molecules were set against all-electron ΔSCF in PySCF: Si 2p was, on average over 5 shifts, 0.26 eV (12%) too large. Each value is one atom's, in one small model, and atoms of one bonding differ by a few tenths of an eV in a glass. The core is frozen but for the hole."}, {"for": ["25%: a dangling bond on Si, backed by two O and one Si, with F (built at H123), 1.7 Å into the amorphous SiO₂ from interface 1: Si122, bonded to the added F, with bonds to two O, one F and one Si"], "about": "XPS binding energies by ΔSCF in VASP 6.6.1, with plane waves to 420 eV and PAW potentials, in the screened hybrid HSE06, the meta-GGA r²SCAN and the GGA PBEsol, each self-consistent. A binding energy is the total energy with one core electron taken from one atom, less the ground state's, with the atoms held. The valence electrons relax about the hole. The hole is spherical and has no spin, and the other core electrons are frozen, so there are no multiplets, spin–orbit splittings, satellites or widths. The structures were relaxed beforehand in our DFT code's HSE06. The runs have the one k-point (¼, ¼, ¼). The electron leaves the cell, and the hole's periodic images are removed by this study's own solution of Komsa and Pasquarello's model, with the layers' calculated optical permittivities. That leaves a lone hole at its nearest interface, with the thick layer on each side going on for ever, and with any layer of under 8.5 Å between them as it is. No layer has free carriers. The defect has the lowest form that a search found near its site, from starts that were built by rule or proposed by learned potentials. It's named as it was built, and its bonds show what it became. Only a few of the added and near atoms have a hole. Most near ones were picked for a bond to an added atom or for the largest change of their potential in our DFT code, so they aren't typical. Each charge has the spin that a search for lower electronic states found in our DFT code, and keeps it with the hole. Of the charges that stayed at the defect, those given are up to three that HSE06 has lowest as the Fermi level crosses the gap of Si₀.₇₅Ge₀.₂₅, with the one at its top, and the neutral one of a bare O vacancy. None under −4 was tried, and those over +4 only for some impurities and added protons. The defect's own images are removed by that model too, with static permittivities, and its cell is lined up with the clean stack at the far atoms. Each binding energy is calculated as a difference from the same line in a gas, and put on an absolute scale by the measured Si 2p at 107.3 eV in SiH₄ (as given in Ozaki, arXiv:1607.05544, 2016). A shift uses no measured value. The valence edge of Si₀.₇₅Ge₀.₂₅ is its bulk's, at the layer's middle in the clean stack, in each functional's own bands, and a crystal's includes spin–orbit coupling. Its distance from this cell's last filled level is our DFT code's, with r²SCAN's for PBEsol. A measurement from the Fermi level is higher by that level's height over the edge. Against measurements, this study's HSE06 values (r²SCAN's at metals) were off on average by 0.32 eV (28.4%) in 55 shifts of atoms at interfaces or defects (with the right sign in 50 of the 51 of 0.3 eV or more), 0.33 eV (12.1%) in 16 shifts between layers (with the right sign in 16 of the 16 of 0.3 eV or more) and 0.42 eV (42% of a typical shift of 1 eV) in 38 lines counted from another element's or from a metal's Fermi level. Our marks are 25% with nine right signs in ten for each of the first two groups, and 0.5 eV for the third. By those, the first misses. Without GeO₂'s values, whose miss led us to change Ge's PAW file, the first group was 0.29 eV (26.6%) off, and the first misses. 49 more measured values have no calculated one. A measured peak's assignment to a bonding is itself often inferred, and some were measured on another shell, as Ga's and Ge's 3d. Of the shifts in the first two groups, Si's 36 were 0.20 eV (10.8%) off. As a test of the frozen core, HSE06's shifts between gas molecules were set against all-electron ΔSCF in PySCF: Si 2p was, on average over 5 shifts, 0.26 eV (12%) too large. Each value is one atom's, in one small model, and atoms of one bonding differ by a few tenths of an eV in a glass. The core is frozen but for the hole."}], "members": [{"member": "0%: a dangling bond on Si, backed by two O and one Si, with F (built at H123), 1.7 Å into the amorphous SiO₂ from interface 1: Si122, bonded to the added F, with bonds to two O, one F and one Si", "HSE06": 0.85, "r²SCAN": 0.84, "PBEsol": 0.77}, {"member": "25%: a dangling bond on Si, backed by two O and one Si, with F (built at H123), 1.7 Å into the amorphous SiO₂ from interface 1: Si122, bonded to the added F, with bonds to two O, one F and one Si", "HSE06": 0.85, "r²SCAN": 0.84, "PBEsol": 0.77}], "agreement": {"margin": 0.1, "all methods": {"on_each_member's_sign": {"agree": 2, "disagree": 0}, "on_each_pair's_order": {"agree": 0, "disagree": 0, "too_close_to_tell": 1}}, "r²SCAN against HSE06": {"on_each_member's_sign": {"agree": 2, "disagree": 0}, "on_each_pair's_order": {"agree": 0, "disagree": 0, "too_close_to_tell": 1}, "mean_difference": -0.01, "mean_absolute_difference_as_percent_of_the_mean_size": 1.2, "mean_absolute_difference_in_changes_between_members_as_percent_of_their_mean_size": null}, "PBEsol against HSE06": {"on_each_member's_sign": {"agree": 2, "disagree": 0}, "on_each_pair's_order": {"agree": 0, "disagree": 0, "too_close_to_tell": 1}, "mean_difference": -0.08, "mean_absolute_difference_as_percent_of_the_mean_size": 9.4, "mean_absolute_difference_in_changes_between_members_as_percent_of_their_mean_size": null}}}]}